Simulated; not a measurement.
{"title": "Solution and diffusion of H in amorphous W₂C", "host": "amorphous W₂C", "guest": "H", "method": "Plane-wave PAW DFT in VASP 6.6.1, as means over periodic cells of 100 to 120 atoms that learned potentials quenched. The learned potential PET-MAD-S 1.6 mapped the guest's sites and hops. r²SCAN chose among them, and relaxed the lowest site and the highest saddle. PBEsol and RPBE are single points on those structures, scaled to their own volumes of the host, and may themselves prefer others. The searches, relaxations and vibrations used 400 eV, the k-point (¼, ¼, ¼), Gaussian smearing of 0.15 eV and, for most elements, cheaper PAW files. The final single points used 500 eV, a shifted 2×2×2 mesh and smearing of 0.1 eV, extrapolated to none, with the files H_GW, C_GW_new, W_sv. Atoms were moved without spin. r²SCAN's final run was repeated from starting moments for the glass alone, and for another structure if that or a rough test of its own gained over 0.01 eV. The lower counts, and the other methods have no spin. r²SCAN favours moments, so a few μB in a cell needn't mean that the real glass is magnetic. The potential's own forces on the glass alone were subtracted from it, and we added weak springs against the glass's rearrangements, which it puts too low. Sites and tops were ranked by DFT's single points, less the potential's estimate of their further relaxation, and it also chose the steps of DFT's relaxations. The highest saddle was converged on DFT's forces, has a negative curvature along its mode, and was relaxed to both sides. The energies of the other sites and tops are r²SCAN's single points at structures that the potential relaxed, and so are too high, and can lie over the converged saddle. The chain's neighbours and jumps are all the potential's, and its sample of places is spread evenly over the potential's ranking.", "lab_check": "This sort of case hasn't been checked against measurements. For H in metallic glasses, the same calculation mostly gave barriers that were too high, by 30 to 80%, and too low a D.", "known_errors": "Six cells with H, O or F were repeated in r²SCAN in four ways: on a 3×3×3 mesh, at 600 eV with more exact PAW files, relaxed on the final settings, and in a second program (our DFT code). The activation energy of diffusion moved by at most 0.08 eV or 6%, and the solution energy by at most 0.03 eV or 14% for H, and 0.11 eV or 3% for O and F. The search can err by more. A harder map, from another seed, changed neither energy in three cells with H. In six with O or F it left the solution energy alone, and changed the activation energy by −7 to +3%, or once by −13% through a fall of the glass's own. In three with Cl it moved the solution energy by −0.9 to +0.2 eV (up to 70%), and the activation energy by −8 to +39%. Relaxing four more sites in DFT gave a lower total energy in 2 of 12 cells with O or F, by 8 and 24% of the activation energy, perhaps through falls of the glass's own. No other guest had these tests. They came before a further search, with the guest in each host atom's place, which a cell names if it had it. Between the cells of one glass, the activation energy of diffusion has a standard deviation of about 15%. The solution energy's is 0.06 eV for H in alloys and 0.2 eV in nitrides and carbides (of a typical 0.4 eV), 0.2 to 0.3 eV for N, O and F (about 10%), 0.3 to 0.4 eV for B, C and Cl (35 to 50%), and 0.2, 0.45 and 0.7 eV for He, S and Ar (about 20%). Br's is 0.7 eV, as large as its typical value. A smaller difference between two hosts may be chance.", "the_host": {"cells": "3 periodic cells with no surface, chosen from four or five for a low energy and no strong Bragg peak, though so small a cell can be partly ordered or demixed. Learned potentials quenched them from the melt (NEP89, under 1 GPa, at about 200 and 800 K/ps). The learned PET-MAD-S 1.6 annealed each briefly and kept whichever of 510 or more local disturbances, swaps of unlike atoms among them, lowered it, and r²SCAN relaxed it to about zero stress, in our DFT code, which also gave its density and modulus. Such a glass can still settle further, and a deposited film can be more porous, less pure or crystalline.", "atoms_in_a_cell": {"C": 36, "W": 72}, "density_g_cm3": 16.52, "rough_bulk_modulus_GPa": 310.0}, "definitions": "The guest is one added, neutral atom in a cell of fixed size. No atom is taken out, so a slow reaction with the film could end lower. Its solution energy is that of the lowest site found, over the glass and one atom's share of H₂ gas, in the same method. The activation energy of permeation is that of the highest saddle on the lowest chain of hops found that repeats without end, in whichever direction is easiest, from the same zero, and can be negative. That of diffusion is the difference of the two. Both are for a dilute guest that has found the lowest site, with no pores, surfaces or other guests, and none of the three includes vibrations. A chain restores the glass once in each period, so any easier way that leaves it changed, as by trading places with its atoms, is missed. Sites at which the potential shows that the glass has had a fall of its own aren't used. Where DFT still finds that the glass's moves at the site or the saddle lower it without the guest, that energy counts from the lower glass. The guest's own damage can hide such a fall, and none is taken out of the total energies of the chain and the other places. Vibrations are the guest's own, harmonic, with the host held, and at the saddle the two highest count. All three can be real there, since the unstable mode also moves the host. A zero-point term is to be added to its energy. D can be off by several orders of magnitude, and by most when cold. It's the chain's mean squared jump times the quantum harmonic rate from the lowest site over the highest saddle, with no tunnelling, no other sites filled and no other saddles. Its mean over the cells is geometric. A partial volume comes from the rise in pressure and the host's rough bulk modulus, and so does the estimated change at a relaxed volume, which isn't included in any value. Neighbours are at most 15% farther than the nearest atom, or 28% once each distance is divided by the sum of the two covalent radii. atoms_near gives the x, y and z from the guest, in Å, of the atoms within 3.4 Å. Charges are Bader's.", "means_over_the_cells": {"solution_energy_eV": {"r²SCAN": -0.07, "PBEsol": -0.26, "RPBE": 0.08}, "activation_energy_of_permeation_eV": {"r²SCAN": 0.83, "PBEsol": 0.66, "RPBE": 0.93}, "activation_energy_of_diffusion_eV": {"r²SCAN": 0.89, "PBEsol": 0.91, "RPBE": 0.86}, "zero-point_terms_eV": {"r²SCAN": {"solution_energy": 0.06, "activation_energy_of_permeation": 0.07, "activation_energy_of_diffusion": 0.01}}, "log10_of_D_in_m²_per_s": {"25 °C": {"r²SCAN": -22.0, "PBEsol": -22.3, "RPBE": -21.4, "spread": 1.0}, "100 °C": {"r²SCAN": -18.9, "PBEsol": -19.1, "RPBE": -18.4, "spread": 0.8}, "400 °C": {"r²SCAN": -13.3, "PBEsol": -13.4, "RPBE": -13.0, "spread": 0.4}}, "log10_of_the_ideal_gas's_pressure_in_bar_that_half_fills_the_lowest_site": {"25 °C": {"r²SCAN": 5.2, "PBEsol": -1.2, "RPBE": 10.1, "spread": 11.3}, "100 °C": {"r²SCAN": 5.5, "PBEsol": 0.4, "RPBE": 9.5, "spread": 9.0}, "400 °C": {"r²SCAN": 6.2, "PBEsol": 3.3, "RPBE": 8.4, "spread": 5.0}}}, "methods_agree_on_the_sign_of": {"solution_energy": false, "activation_energy_of_permeation": true}, "methods'_spread_as_a_%_of_the_activation_energy_of_diffusion": 6, "by_cell": {"cell 1": {"search": "On the potential, 434 starts, 100 shakes of the lower sites and 300 rough paths gave sites at 128 places over 1 Å apart, and 38 saddles. No saddles were found to join 3 of the paths that were refined, which count by their highest points. Of its 181 minima, 3 weren't used, as the glass there had made a move that, on the potential, also lowers it without the guest.", "solution_energy_eV": {"r²SCAN": 0.01, "PBEsol": -0.18, "RPBE": 0.16}, "activation_energy_of_permeation_eV": {"r²SCAN": 0.75, "PBEsol": 0.65, "RPBE": 0.87}, "activation_energy_of_diffusion_eV": {"r²SCAN": 0.74, "PBEsol": 0.83, "RPBE": 0.71}, "r²SCAN": {"lowest_site": {"neighbours_Å": "W 1.88, W 1.93, W 2.00", "charge_e": -0.42, "cell's_moment_μB": {"with_the_guest": 0.0, "glass_alone": 0.0}, "wavenumbers_per_cm": "879, 1178, 1338", "partial_volume_Å³": 1.4, "estimated_change_at_a_relaxed_volume_eV": -0.01, "host's_largest_move_Å": "W 0.07", "without_the_guest": "the glass relaxes back", "atoms_near": "W -1.60 0.96 -0.22; W -0.07 -1.44 -1.28; W 0.98 1.49 -0.90; C 0.53 -0.83 2.23; C 1.24 -0.08 -2.21; W 1.21 -2.23 0.86; C -1.90 -0.63 -2.03; W 2.32 0.17 1.76; C -1.67 1.69 1.76; W 0.20 2.64 1.37; C 2.18 2.02 0.87; W -0.67 0.74 -3.09; W -2.99 -1.24 -0.26; W 2.91 -0.92 -1.20; W -0.27 0.85 3.21; W -1.24 -1.94 2.43"}, "highest_saddle": {"neighbours_Å": "W 1.76, W 1.78, W 2.08", "charge_e": -0.43, "cell's_moment_μB": {"with_the_guest": 0.0, "glass_alone": 0.0}, "wavenumbers_per_cm": "269i, 1366, 1934", "partial_volume_Å³": 3.8, "estimated_change_at_a_relaxed_volume_eV": -0.04, "host's_largest_move_Å": "W 0.35", "without_the_guest": "the glass relaxes back", "atoms_near": "W 0.00 1.61 -0.72; W -0.15 0.10 1.77; W 0.85 -1.84 -0.47; C -0.77 -1.71 0.89; C -0.53 -1.04 -1.80; W 2.67 0.30 -0.04; C -2.10 0.87 1.69; C 2.18 0.35 1.94; C 1.92 2.28 -0.21; W 1.22 -0.27 -2.75; C -1.77 1.64 -1.94; W -1.94 -2.26 -0.88; W -3.00 1.10 -0.39; W -2.76 -1.06 1.35"}, "total_energies_over_the_lowest_site's_on_the_searches'_settings_eV": {"an_even_sample_of_the_places": [["4 W", 0.25], ["4 W", 0.31], ["3 W", 0.59], ["6 W", 0.63], ["4 W", 0.74], ["3 W", 0.77], ["4 W", 0.74], ["4 W", 0.99], ["4 W", 1.18], ["1 C, 3 W", 1.78]], "one_period_of_the_chain": [{"from": "3 W", "site_eV": 0.59, "jump_Å": 2.2, "through": "2 W", "converged_saddle_eV": 0.78}, {"from": "4 W", "site_eV": 0.64, "jump_Å": 1.3, "through": "1 C, 3 W", "top_eV": 0.8}, {"from": "1 C, 3 W", "site_eV": 0.64, "jump_Å": 1.1, "through": "2 W", "top_eV": 0.65}, {"from": "3 W", "site_eV": 0.43, "jump_Å": 1.9, "through": "3 W", "rough_path's_top_eV": 0.56}, {"from": "4 W", "site_eV": 0.25, "jump_Å": 2.1, "through": "3 W", "top_eV": 0.67}, {"from": "4 W", "site_eV": 0.31, "jump_Å": 1.2, "through": "3 W", "top_eV": 0.47}, {"from": "4 W", "site_eV": 0.43, "jump_Å": 1.9, "through": "3 W", "top_eV": 0.69}, {"from": "3 W", "site_eV": 0.26, "jump_Å": 1.0, "through": "3 W", "top_eV": 0.37}, {"from": "4 W", "site_eV": 0.28, "jump_Å": 1.0, "through": "4 W", "top_eV": 0.55}, {"from": "4 W", "site_eV": 0.53, "jump_Å": 1.2, "through": "4 W", "top_eV": 0.68}, {"from": "4 W", "site_eV": 0.53, "jump_Å": 2.5, "through": "3 W", "rough_path's_top_eV": 0.75}, {"from": "4 W", "site_eV": 0.41, "jump_Å": 1.0, "through": "4 W", "top_eV": 0.68}, {"from": "1 C, 4 W", "site_eV": 0.68, "jump_Å": 2.0, "through": "1 C, 4 W", "converged_saddle_eV": 0.78}]}}}, "cell 2": {"search": "On the potential, 421 starts, 100 shakes of the lower sites and 267 rough paths gave sites at 135 places over 1 Å apart, and 38 saddles. No saddles were found to join 1 of the paths that were refined, which count by their highest points.", "solution_energy_eV": {"r²SCAN": -0.23, "PBEsol": -0.38, "RPBE": -0.08}, "activation_energy_of_permeation_eV": {"r²SCAN": 0.9, "PBEsol": 0.69, "RPBE": 0.99}, "activation_energy_of_diffusion_eV": {"r²SCAN": 1.13, "PBEsol": 1.07, "RPBE": 1.07}, "r²SCAN": {"lowest_site": {"neighbours_Å": "W 1.86, W 1.86, W 1.89", "charge_e": -0.45, "cell's_moment_μB": {"with_the_guest": 0.0, "glass_alone": 0.0}, "wavenumbers_per_cm": "1184, 1215, 1527", "partial_volume_Å³": 2.4, "estimated_change_at_a_relaxed_volume_eV": -0.02, "host's_largest_move_Å": "W 0.09", "without_the_guest": "the glass relaxes back", "atoms_near": "W 1.10 1.48 0.27; W -1.21 -0.15 1.41; W -1.10 0.73 -1.36; C -0.12 -0.94 -2.13; C 1.66 -1.64 0.50; C -1.46 -2.06 0.59; W 1.44 0.54 -2.39; W 1.77 -0.71 2.34; W 1.25 -2.41 -1.43; C 1.52 1.33 2.38; W 3.13 -0.48 -0.31; W 0.32 -2.97 1.24"}, "highest_saddle": {"neighbours_Å": "W 1.76, W 1.77, W 1.81", "charge_e": -0.49, "cell's_moment_μB": {"with_the_guest": 0.0, "glass_alone": 0.0}, "wavenumbers_per_cm": "840i, 1785, 1913", "partial_volume_Å³": 2.7, "estimated_change_at_a_relaxed_volume_eV": -0.03, "host's_largest_move_Å": "W 0.14", "without_the_guest": "the glass relaxes back", "atoms_near": "W 0.32 -1.72 -0.21; W -0.75 0.28 1.58; W 0.23 1.24 -1.30; C 1.27 -0.62 -1.80; W -2.35 0.04 -0.66; W 1.61 2.07 0.99; W 2.06 -0.58 1.99; W -1.40 2.59 0.47; C -1.26 0.71 -2.72; C -0.01 2.24 2.24; C -2.95 -0.41 1.40; C 1.96 2.52 -1.16; W 3.00 -1.46 -0.62; W -0.08 -2.18 2.60"}, "total_energies_over_the_lowest_site's_on_the_searches'_settings_eV": {"an_even_sample_of_the_places": [["4 W", 0.6], ["4 W", 0.57], ["3 W", 0.74], ["4 W", 0.82], ["1 C, 3 W", 0.86], ["4 W", 1.16], ["3 W", 1.0], ["4 W", 1.19], ["1 C, 3 W", 1.12], ["2 W", 1.61]], "one_period_of_the_chain": [{"from": "5 W", "site_eV": 0.32, "jump_Å": 2.0, "through": "3 W", "converged_saddle_eV": 1.09}, {"from": "4 W", "site_eV": 0.82, "jump_Å": 1.7, "through": "3 W", "top_eV": 1.12}, {"from": "4 W", "site_eV": 0.57, "jump_Å": 1.2, "through": "3 W", "top_eV": 0.72}, {"from": "4 W", "site_eV": 0.61, "jump_Å": 2.1, "through": "3 W", "top_eV": 1.06}, {"from": "3 W", "site_eV": 0.7, "jump_Å": 1.5, "through": "3 W", "top_eV": 0.71}, {"from": "3 W", "site_eV": 0.03, "jump_Å": 1.9, "through": "3 W", "top_eV": 0.67}, {"from": "5 W", "site_eV": 0.41, "jump_Å": 1.7, "through": "3 W", "top_eV": 1.12}, {"from": "4 W", "site_eV": 0.82, "jump_Å": 1.3, "through": "3 W", "top_eV": 1.15}, {"from": "4 W", "site_eV": 0.86, "jump_Å": 1.1, "through": "4 W", "top_eV": 1.11}, {"from": "4 W", "site_eV": 0.96, "jump_Å": 1.2, "through": "3 W", "top_eV": 0.93}, {"from": "3 W", "site_eV": 0.61, "jump_Å": 0.6, "through": "4 W", "top_eV": 0.6}, {"from": "3 W", "site_eV": 0.59, "jump_Å": 0.5, "saddle": "none on the potential"}, {"from": "3 W", "site_eV": 0.7, "jump_Å": 1.4, "through": "3 W", "top_eV": 0.89}, {"from": "4 W", "site_eV": 0.75, "jump_Å": 1.1, "through": "3 W", "top_eV": 0.83}, {"from": "4 W", "site_eV": 0.55, "jump_Å": 1.4, "through": "3 W", "top_eV": 0.61}, {"from": "3 W", "site_eV": 0.52, "jump_Å": 1.1, "through": "2 W", "top_eV": 0.59}]}}}, "cell 3": {"search": "On the potential, 419 starts, 100 shakes of the lower sites and 276 rough paths gave sites at 125 places over 1 Å apart, and 18 saddles. No saddles were found to join 1 of the paths that were refined, which count by their highest points.", "solution_energy_eV": {"r²SCAN": 0.02, "PBEsol": -0.21, "RPBE": 0.16}, "activation_energy_of_permeation_eV": {"r²SCAN": 0.83, "PBEsol": 0.64, "RPBE": 0.95}, "activation_energy_of_diffusion_eV": {"r²SCAN": 0.81, "PBEsol": 0.85, "RPBE": 0.79}, "r²SCAN": {"lowest_site": {"neighbours_Å": "W 2.04, W 2.05, W 2.12, W 2.12, W 2.18", "charge_e": -0.47, "cell's_moment_μB": {"with_the_guest": 0.0, "glass_alone": 0.0}, "wavenumbers_per_cm": "694, 817, 861", "partial_volume_Å³": 1.2, "estimated_change_at_a_relaxed_volume_eV": -0.01, "host's_largest_move_Å": "W 0.06", "without_the_guest": "the glass relaxes back", "atoms_near": "W 0.02 0.00 -2.04; W -1.93 -0.67 0.06; W 0.61 -1.93 0.61; W -0.29 0.59 2.02; W 1.99 0.76 0.50; C 0.72 2.35 1.13; C -1.97 0.28 -1.87; C 0.42 2.07 -1.97; C 2.61 -1.32 0.24; C 0.76 -1.13 2.62"}, "highest_saddle": {"neighbours_Å": "W 1.75, W 1.84, W 2.12", "charge_e": -0.41, "cell's_moment_μB": {"with_the_guest": 0.0, "glass_alone": 0.0}, "wavenumbers_per_cm": "780i, 1209, 1866", "partial_volume_Å³": 1.6, "estimated_change_at_a_relaxed_volume_eV": -0.02, "host's_largest_move_Å": "C 0.42", "without_the_guest": "the glass relaxes to another state, at +0.05 eV on the searches' settings", "atoms_near": "W 1.34 -0.91 0.67; W -0.76 1.08 1.28; C -1.40 1.34 -0.79; W 0.07 0.16 -2.11; C 1.24 -1.50 -1.36; W -2.48 -0.45 -0.50; W 1.78 1.73 -0.68; C 0.48 -0.20 2.55; W -0.77 -2.37 -0.98; C 2.99 0.18 0.05; C 0.30 -2.85 0.98; C -2.75 0.19 1.59"}, "total_energies_over_the_lowest_site's_on_the_searches'_settings_eV": {"an_even_sample_of_the_places": [["4 W", 0.25], ["4 W", 0.49], ["4 W", 0.43], ["4 W", 0.66], ["4 W", 0.81], ["4 W", 0.91], ["4 W", 0.93], ["1 C, 3 W", 1.11], ["1 C, 4 W", 1.2], ["1 C, 4 W", 1.6]], "one_period_of_the_chain": [{"from": "4 W", "site_eV": 0.47, "jump_Å": 2.3, "through": "3 W", "converged_saddle_eV": 0.93}, {"from": "4 W", "site_eV": 0.58, "jump_Å": 1.6, "through": "3 W", "top_eV": 0.72}, {"from": "4 W", "site_eV": 0.35, "jump_Å": 1.2, "through": "3 W", "top_eV": 0.35}, {"from": "4 W", "site_eV": 0.23, "jump_Å": 1.1, "through": "3 W", "top_eV": 0.25}, {"from": "4 W", "site_eV": 0.11, "jump_Å": 2.2, "through": "3 W", "top_eV": 0.8}, {"from": "4 W", "site_eV": 0.57, "jump_Å": 1.9, "through": "3 W", "top_eV": 0.92}, {"from": "6 W", "site_eV": 0.54, "jump_Å": 2.2, "through": "3 W", "rough_path's_top_eV": 0.68}, {"from": "4 W", "site_eV": 0.44, "jump_Å": 2.5, "through": "3 W", "top_eV": 0.89}, {"from": "3 W", "site_eV": 0.37, "jump_Å": 1.1, "saddle": "none on the potential"}]}}}}, "run_times": ["r²SCAN relaxation of the glass alone, in VASP, 3 runs (108 atoms): 370 to 454 s each on 16 vCPUs (AMD EPYC, Intel Xeon).", "a map of the guest's sites and hops on the learned potential PET-MAD-S 1.6, 3 runs (109 atoms): 1,798 to 3,254 s each on 32 vCPUs (AMD EPYC).", "r²SCAN single points, relaxations and vibrations at the guest's sites, in VASP, 3 runs (109 atoms): 1,324 to 2,001 s each on 32 vCPUs (AMD EPYC).", "final r²SCAN single point without spin, in VASP, 9 runs (108 to 109 atoms): 636 to 1,458 s each on 32 vCPUs (AMD EPYC, Intel Xeon).", "final r²SCAN single point with spin, in VASP, 3 runs (108 atoms): 1,784 to 2,556 s each on 32 vCPUs (AMD EPYC).", "r²SCAN single points with and without spin, in VASP, 6 runs (109 atoms): 370 to 674 s each on 16 vCPUs (AMD EPYC, Intel Xeon).", "final PBEsol single point without spin, in VASP, 9 runs (108 to 109 atoms): 358 to 1,262 s each on 32 vCPUs (AMD EPYC, Intel Xeon).", "final RPBE single point without spin, in VASP, 9 runs (108 to 109 atoms): 445 to 783 s each on 32 vCPUs (AMD EPYC, Intel Xeon).", "r²SCAN relaxation of the glass with its guest taken out, in VASP, 6 runs (108 atoms): 319 to 624 s each on 16 vCPUs (AMD EPYC, Intel Xeon).", "r²SCAN single points, saddles and vibrations along the guest's chains of hops, in VASP, 3 runs (109 atoms): 1,789 to 4,811 s each on 32 vCPUs (AMD EPYC).", "r²SCAN single points of the guest's gas or crystal, in VASP (2 atoms): 302 s on 16 vCPUs (AMD EPYC).", "PBEsol single points of the guest's gas or crystal, in VASP (2 atoms): 202 s on 16 vCPUs (AMD EPYC).", "RPBE single points of the guest's gas or crystal, in VASP (2 atoms): 217 s on 16 vCPUs (AMD EPYC)."]}